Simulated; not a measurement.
{"formula": "Ti3TaC4", "space_group": "Pm-3m", "property": "orbital make-up of the electronic states", "method": {"name": "r²SCAN, with Löwdin's projections of the states", "program": "our DFT code", "known_error": "In our tests on 61 crystals, our DFT code and VASP agreed within 0.05 eV on a centre and 1 point on a share nine times in ten, but another choice of orbitals often changes a share by 10 to 60% of itself, and typically moves a centre by 0.1 eV, or by 0.3 for an early metal's d and 0.7 for a metal's p."}, "notes": ["Our DFT code projects the states on free atoms' orbitals, made orthogonal by Löwdin's method, and our own script averages over energy, so counts and shares are approximate.", "A shell's centre is the mean energy of the middle 80% of its filled states, over all its element's atoms, and its marks are the means around their 10% and 90% points. Its count includes its share of the bonds, so a formally empty shell has one too.", "Energies are from the Fermi level, and states are counted down to −17 eV. A shell may have gaps between its marks, so its centre is a mean and needn't be a level. Weight in a distant band can pull a mark far out, and the centre too.", "Densities of states are of both spins, and are converged to about 5%, except beside narrow peaks and in dips. Those at the Fermi level are averaged over about 0.1 eV, so beside a steep edge they take in its tail.", "The rest of the states lies in shells that aren't named, such as most elements' outer s, or in no orbital, as between the atoms. Most metals' empty p shells aren't projected on, so their neighbours' counts and shares take in part of that weight.", "These states are calculated without spin–orbit coupling, which would split Ta 5d."], "values": {"filled_shells": {"Ti 3d": {"electrons_per_atom": 2.7, "centre_eV": null, "lower_mark_eV": null, "upper_mark_eV": -1.5}, "Ta 5d": {"electrons_per_atom": 3.7, "centre_eV": null, "lower_mark_eV": null, "upper_mark_eV": -2.2}, "C 2p": {"electrons_per_atom": 3.4, "centre_eV": -3.77, "lower_mark_eV": -5.7, "upper_mark_eV": -1.8}}, "states_at_the_fermi_level_per_eV_per_atom": 0.21, "mean_states_per_eV_per_atom_in_ranges_from_the_fermi_level": {"−1.5 to 0 eV": 0.16, "−0.3 to 0 eV": 0.2, "0 to 0.3 eV": 0.26, "0 to 1.5 eV": 0.37}, "shares_at_the_fermi_level_percent": {"Ti 3d": 51, "C 2p": 32, "Ta 5d": 14, "the rest": 3}, "states_at_the_fermi_level_per_eV_per_atom_of_its_element": {"Ti 3d": 0.29, "Ta 5d": 0.23, "C 2p": 0.13}}, "structure": {"cell": {"a": 4.366}, "sites": [["Ti", "3c", 0, 0.5, 0.5], ["Ta", "1a", 0, 0, 0], ["C", "1b", 0.5, 0.5, 0.5], ["C", "3d", 0.5, 0, 0]], "relaxed_in": "r²SCAN", "starting_structure": "a calculated one, made by putting other elements into a structure from the Materials Project or the Crystallography Open Database and relaxing it with the learned potential PET-OMat"}, "ground_state": {"method": "r²SCAN", "program": "our DFT code", "energy_above_hull_meV_per_atom": 0, "magnetic_order": "none"}, "notes_on_the_results": {"notes": ["Part of Ti 3d lies far down, among the s bands, which pull its lower mark down to −8.8 eV, and can pull its centre too, which comes out at −3.62 eV, so neither is given as a value.", "Part of Ta 5d lies far down, among the s bands, which pull its lower mark down to −11.1 eV, and can pull its centre too, which comes out at −4.92 eV, so neither is given as a value.", "Within 1.5 eV of the Fermi level the density of states, per eV and atom and averaged over about 0.1 eV, is highest (0.53) at the upper end of that range. Within 1.5 eV of the Fermi level it is lowest (0.12) at −0.70 eV."]}, "run_times": {"this_property": ["Our DFT code, r²SCAN single point with density of states (8 atoms, 8×8×8 k-mesh, 15×15×15 k-mesh for the density of states): 12 s on 4 vCPUs (AMD EPYC)."]}}